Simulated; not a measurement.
{"formula": "BaRh4Sb2O12", "space_group": "I4/m", "property": "band gap under pressure", "method": {"name": "r²SCAN, from cells of slightly less and more volume with the shape and atoms relaxed, at 0 K", "program": "dft", "known_error": "In our tests of r²SCAN on nine mostly stiff crystals without moments, the gap's dE/d ln V was on average 1.0 eV from the measured one and its dE/dP 7 meV per GPa, though a soft crystal's error per GPa can be many times that."}, "notes": ["The slopes leave out spin–orbit coupling, which can change them.", "The remaining notes are on the crystal's structure and ground state.", "In our tests on compounds of Rh, Ir, Pd, Pt or Au with oxygen or a halogen, the gap in r²SCAN was typically 30 to 50% narrower than HSE06's, which may itself be too wide."], "caution": "Some of these results are doubtful; see the notes after them.", "values": {"gap_slope_with_pressure_meV_per_GPa": 10.4, "gap_slope_with_log_volume_eV": -1.45, "least_direct_gap_slope_with_log_volume_eV": -2.03, "hydrostatic_bulk_modulus_GPa": 139}, "structure": {"cell": {"a": 10.148, "c": 9.365}, "sites": [["Ba", "4e", 0, 0, 0.2165], ["Rh", "16i", 0.1508, 0.3294, 0.1672], ["Sb", "8h", 0.1656, 0.6447, 0], ["O", "8h", 0.1541, 0.1971, 0], ["O", "8h", 0.1629, 0.4529, 0], ["O", "16i", 0.0465, 0.6669, 0.1648], ["O", "16i", 0.1496, 0.1989, 0.3358]], "relaxed_in": "r²SCAN", "starting_structure": "a guess, made by putting other elements into another crystal's structure, and relaxing or resizing it with learned potentials"}, "ground_state": {"method": "r²SCAN", "program": "dft", "energy_above_hull_meV_per_atom": 0, "band_gap_eV": 1.38, "band_gap_with_spin_orbit_eV": 1.35, "magnetic_order": "none"}, "notes_on_the_results": {"notes": ["With 2% less and more volume (steps of 0.02 in ln V), and the shape and atoms relaxed, the pressure changes by +2.90 and −2.67 GPa, which is a bulk modulus of 139 GPa. Each 1% of volume changes a by 0.41% and c by 0.17%.", "The r²SCAN gap changes by +29 meV when squeezed and by −29 meV when stretched, so dE/d ln V is −1.45 eV and dE/dP is 10.4 meV per GPa.", "The least direct gap changes by +37 meV when squeezed and by −45 meV when stretched, so its dE/d ln V is −2.03 eV and its dE/dP is 14.6 meV per GPa.", "In this method a strain lowers the structure's energy, so it is mechanically unstable, and these results are for it with its symmetry kept."]}, "run_times": {"this_property": ["r²SCAN relaxation in a fixed cell, 5 runs (38 atoms, 96 k-points): from 30 s (2 steps) to 66 s (3 steps) on 16 vCPUs (Intel Xeon), summing to 4.1 min.", "r²SCAN single point with band energies, 3 runs (38 atoms, 3×3×3 k-mesh, bands at 32 k-points): 22 to 35 s each on 16 vCPUs (Intel Xeon), summing to 80 s.", "Together these used 87 vCPU-minutes."]}}